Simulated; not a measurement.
{"formula": "SrNiSn2", "space_group": "Pnma", "property": "optical response and colour of a metal", "method": {"name": "r²SCAN", "program": "dft", "known_error": "In our tests on 21 metals, its reflectance near 633 nm missed the measured one by 4 percentage points in the median, but by 19 to 28 in copper, TiN and AuAl₂, and in an earlier test by 38 in VN."}, "notes": ["The spectrum is that of independent particles, without local fields or spin–orbit coupling. The free electrons' damping isn't calculated, but taken as 0.1 eV. The transitions between bands are smeared by 0.1 eV, and their lifetimes, which would smooth peaks and dips, are left out.", "A reflectance is a flat surface's at normal incidence, and the colour is that of its mirror reflection in daylight. They and ε are means over polarisations. The film is free-standing and has that mean ε, and the sunlight is AM1.5G. The sphere is far smaller than the wavelength, and a value for a range is a mean over photon energy. The dip is the lowest clear local minimum from 390 to 750 nm, and its place is only rough.", "The lowest plasmon is taken as the first energy at which ε₁ rises through zero with an ε₂ under 2, or under 5 if that zero is sharp. The strongest peak of energy loss can lie far higher. Over 8 eV ε₁ often grazes zero, so the plasmon can be many eV wide, and another zero could have counted. Its energy hasn't been tested against measurement."], "values": {"unscreened_plasma_energy_of_free_electrons_eV": 3.54, "least_unscreened_plasma_energy_over_polarisations_eV": 2.72, "polarisation_of_plasmon_and_onset": "along b", "lowest_plasmon_eV": 12.34, "interband_onset_eV": null, "reflectance_percent": {"450 nm": 49, "550 nm": 49, "633 nm": 44, "650 nm": 45}, "permittivity_at_633_nm": {"ε1": 1.3, "ε2": 12}, "dip_in_reflectance": {"wavelength_nm": 630, "reflectance_percent": 44}, "interband_ε2": {"0.5 eV": 73, "0.75 eV": 50, "1 eV": 30, "1.25 eV": 19, "1.5 eV": 14, "2 eV": 12, "3 eV": 9.7, "5 eV": 7.0}, "colour_CIELAB": {"L*": 75, "a*": -4, "b*": -1, "C*": 4}, "sunlight_absorbed_by_an_opaque_piece_percent": 44, "daylight_through_a_10_nm_film_percent": 31, "width_of_hyperbolic_range_eV": 0.0, "absorption_of_a_small_sphere_in_water_um2_per_um3": {"400 to 700 nm": 21, "700 to 1350 nm": 8.1}, "mean_interband_ε2_from_800_to_2500_nm": 34}, "structure": {"cell": {"a": 7.753, "b": 4.479, "c": 11.462}, "sites": [["Sr", "4c", 0.167, 0.25, 0.1287], ["Ni", "4c", 0.4958, 0.25, 0.8596], ["Sn", "4c", 0.1298, 0.25, 0.4354], ["Sn", "4c", 0.1615, 0.25, 0.8279]], "relaxed_in": "r²SCAN", "starting_structure": "a calculated one from the Alexandria database"}, "ground_state": {"method": "r²SCAN", "program": "dft", "energy_above_hull_meV_per_atom": 33, "magnetic_order": "none"}, "notes_on_the_results": {"notes": ["The free electrons' plasma energy is 3.54 eV (2.9 along a, 4.7 along b and 2.7 along c). The plasmon is given for light polarised along b, where the crystal conducts best. That polarisation's ε₁ first rises through zero at 3.36 eV, but with an ε₂ of 7.8 that is too damped to count as a plasmon. The lowest zero that is sharp, or has little loss, is the plasmon at 12.34 eV.", "Up to 8 eV, the mean ε₂ of the transitions between bands has local peaks of 15 at 2.3 eV and 9.6 at 4.2 eV. For light polarised along b, the ε₂ of the transitions between bands is already over 1 at 0.3 eV, the lowest energy that is looked at, so no onset is given. A clear window, in which it stays under 1 just above the plasmon, is looked for only where the plasmon lies under 5 eV.", "At 633 nm, by axis, ε is 5.8 + 9.4i along a, −0.60 + 15i along b and −1.3 + 12i along c. Depending on the polarisation, it reflects 35% along a, 49% along b and 48% along c, a contrast of 14 points.", "The absorption of a small sphere of it in water has no strong, clear peak between 0.5 and 5 eV, but rises to 75 μm² per μm³ by 5 eV. The sphere's plasmon needs ε₁ near −3.5 and a small ε₂.", "From 1.67 eV to 2.63 eV, ε₁ is negative for one polarisation and positive for another, and that is the widest of several such stretches. But to count as hyperbolic it has to be larger in size than ε₂ in both, and no such range is 0.05 eV wide. Within that stretch it comes nearest at 1.80 eV, where ε is 2.4 + 9.6i along a, −1.4 + 14i along b and −3.1 + 13i along c.", "The remaining notes are on the crystal's structure and ground state.", "The crystal lies 33 meV per atom above another structure of this formula, one from the Materials Project in space group Cmcm."]}, "run_times": {"this_property": ["r²SCAN single point with independent-particle optics (16 atoms, 168 k-points, 84-point k-mesh for the optics, 264 bands, k·p interpolation between the k-points): 1.8 min on 16 vCPUs (Intel Xeon)."]}}